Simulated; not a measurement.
{"material": "amorphous SiO₂/largely crystalline HfO₂ with an oxide layer of 50% Cs and 50% Gd", "family": "dipole layers between amorphous silica and largely crystalline hafnia", "design": {"dopant": "Gd", "codopant": "Cs", "share": 50}, "added_cations_1e14_per_cm2": {"Cs": 3.63, "Gd": 3.63}, "method": "Learned potentials made this structure. NEP89 quenched the two films, and PET-MAD relaxed them, and then, with every mass set to 25 u, melted the middle of the stack at 5000 K, held it at 3200 K for 4.5 ps, cooled it to 1400 K in 9 ps and then to 100 K, and relaxed it. r²SCAN in VASP at 420 eV (PAW, Γ point, dipole correction) then relaxed it for up to 12 steps, towards 0.12 eV/Å. Atoms tagged 0 stayed where the potentials put them, and those tagged 2 moved as one body. A threshold shift is the vacuum step of a blank, which is the same stack with a layer of HfO₂, less this stack's. The learned potential is poor for open 4f shells, so it melted Y in place of Gd, and only the DFT relaxation tells the two apart. There Gd is trivalent, with its 4f electrons held in the core, so their levels are left out of the gap. Our DFT code has no PAW file of Eu, Gd or Yb with 4f in the core, so VASP calculated these cells. The undoped ones are our DFT code's.", "check_against_measurements": "This method missed its check: for six elements, differences between mean shifts were 0.32 V off, where 0.25 was allowed and predicting no change gives 0.44. That supports a large change's direction, and not its size. The other quantities are unchecked. No measured shift was compared for Cs. Measured with Gd alone, in other stacks: about −0.35 V from a cap of unknown dose, though +0.11 V without the gate's silicon overlayer (Caraveo-Frescas et al., Applied Physics Letters, 2012).", "limits": "There is no silicon channel, gate metal or fixed charge, and the layer was put at the interface by hand. The potentials have no explicit long-range electrostatics. PET-MAD's energies favour large dipoles more than r²SCAN's do, so it probably exaggerates differences between layers. The slab's free faces can set its gap. The melt's height is fixed by an assumed volume for each oxide, which the added thickness mostly repeats.", "note": "This is one small glass. Its step scatters from glass to glass by 0.6 to 1.2 V, depending on the layer, so only the mean of many is a prediction. A state's shares are of its weight inside VASP's PAW spheres, and another division would give other shares.", "zero_of_the_shifts": "The blank only adds HfO₂ to HfO₂, which should shift nothing, yet its vacuum step lies 0.26 ± 0.05 V from that of the stack with no layer, for an unknown cause. So the zero of these shifts is unsure by about that much, and those from the blank were mostly more negative than the measured ones.", "threshold_shift_of_all_cells_V": {"mean": -1.103, "standard_error": 0.09, "cells": 126, "mean_from_the_stack_with_no_layer": -0.842}, "r2SCAN": {"vacuum_step_hafnia_less_silica_eV": 0.032, "slab_gap_eV": 2.891, "highest_filled_state_shares": {"Si": 0.0, "O": 0.91, "Hf": 0.09, "Gd": 0.0, "Cs": 0.0}, "lowest_empty_state_shares": {"Si": 0.32, "O": 0.57, "Hf": 0.01, "Gd": 0.07, "Cs": 0.02}, "threshold_shift_V": -1.633, "largest_force_left_eV_per_angstrom": 0.149, "dopants": {"Cs": {"effective_coordination_number": 6.83, "oxygen_bond_angstrom": 3.123, "share_of_its_oxygens_on_Si": 0.41, "share_of_its_oxygens_on_Hf": 0.5}, "Gd": {"effective_coordination_number": 5.24, "oxygen_bond_angstrom": 2.289, "share_of_its_oxygens_on_Si": 0.31, "share_of_its_oxygens_on_Hf": 0.56}}, "Si_O_Si_bridges": 44, "oxygens_on_one_Si": 6, "O_O_bonds": 0}, "structure_from_the_learned_potentials": {"cell_angstrom": [10.5, 10.5, 30.0], "elements": "Si Si Si Si O Si O O O O O O O O Si O Si O O O O Si Si O Si O Si Si O Si O Si O O Si O O Si Si O Si O O O Si O Si O O O O O O O O Si O O O Si O O O O O O Si O O O Si O O O O Hf Hf Hf O O Hf O Hf O Hf O O Hf O O Hf Hf O O Hf Hf O O Hf Hf O O O O Hf O O Hf O Hf O O Hf O O O O O O O Hf O O O O Hf Hf O O O O O Hf Hf O O O O O O O O Hf Hf Gd O Gd O O O O Cs O Cs Gd Cs Gd O Cs O", "tags": "1011010101001010100110011001000000101001000111001101111100101101010111101222222221111221111221211111112211122121212122121112112122111222121222221111111111111111", "positions_angstrom": [[5.172, 9.455, 11.974], [0.029, 0.477, 6.348], [2.329, 10.176, 12.592], [1.646, 1.522, 10.182], [0.359, 4.674, 5.709], [9.312, 2.335, 11.056], [9.82, 3.483, 7.731], [8.635, 1.171, 11.932], [0.684, 6.24, 7.918], [6.461, 10.464, 11.909], [0.181, 1.954, 5.696], [3.672, 9.9, 8.0], [0.166, 7.206, 10.343], [10.15, 7.222, 5.72], [4.573, 4.097, 9.628], [7.643, 7.976, 5.798], [10.362, 6.036, 9.259], [6.54, 6.491, 7.596], [8.519, 3.264, 5.428], [4.498, 9.819, 10.538], [1.612, 8.718, 12.062], [5.299, 6.483, 8.608], [2.772, 0.63, 7.399], [2.163, 2.856, 10.944], [8.04, 10.141, 11.559], [7.267, 3.893, 7.65], [9.726, 9.904, 8.869], [5.925, 3.796, 12.292], [4.418, 3.445, 8.099], [9.18, 8.419, 6.224], [9.658, 9.838, 5.548], [4.358, 3.107, 6.529], [4.987, 6.878, 5.517], [2.139, 1.494, 8.627], [1.88, 4.406, 10.814], [1.559, 10.446, 6.556], [5.64, 8.026, 12.51], [0.732, 6.16, 6.288], [6.57, 6.749, 6.007], [5.196, 7.964, 9.154], [3.713, 6.039, 6.18], [9.44, 8.628, 7.843], [3.912, 6.239, 7.784], [5.117, 3.265, 10.959], [3.954, 8.974, 9.309], [6.884, 5.02, 12.228], [8.556, 4.02, 8.605], [9.779, 0.637, 7.792], [1.624, 0.326, 13.814], [0.5, 4.721, 10.021], [2.232, 6.563, 5.787], [0.04, 1.699, 10.24], [5.636, 5.304, 9.622], [8.467, 8.891, 12.446], [8.386, 3.138, 9.975], [10.354, 4.871, 12.586], [7.074, 5.351, 5.357], [8.817, 5.601, 8.928], [3.216, 4.922, 10.108], [9.993, 3.36, 6.12], [5.93, 5.92, 14.966], [2.27, 0.427, 11.14], [3.708, 4.437, 5.832], [0.602, 9.648, 9.652], [3.584, 1.677, 6.44], [5.671, 3.058, 13.651], [7.146, 3.866, 6.026], [1.448, 5.025, 12.306], [2.634, 8.1, 9.702], [8.507, 10.026, 9.957], [1.265, 8.423, 10.5], [5.812, 2.971, 5.795], [2.043, 3.02, 19.236], [0.719, 6.63, 24.59], [7.723, 6.629, 24.583], [4.222, 0.01, 23.112], [5.972, 2.675, 24.213], [7.722, 0.012, 23.114], [5.972, 4.146, 22.82], [9.474, 6.674, 22.627], [9.471, 2.675, 24.22], [10.488, 0.873, 17.824], [4.35, 9.258, 18.674], [4.365, 2.736, 20.257], [0.672, 9.726, 18.727], [5.973, 6.673, 22.627], [9.472, 4.146, 22.829], [4.085, 4.223, 18.965], [2.586, 5.618, 18.884], [4.231, 5.479, 21.013], [7.533, 9.463, 19.471], [7.722, 5.26, 23.11], [7.718, 3.823, 24.64], [9.45, 6.083, 19.01], [0.722, 5.262, 23.116], [8.651, 1.722, 17.871], [2.681, 10.445, 18.768], [5.806, 5.387, 18.967], [0.694, 4.527, 18.926], [2.536, 1.336, 20.42], [7.912, 2.422, 16.237], [7.957, 10.394, 17.76], [2.468, 1.426, 22.63], [2.471, 9.398, 22.829], [7.822, 4.56, 19.07], [9.449, 8.96, 19.475], [0.928, 0.3, 20.793], [0.72, 0.013, 23.116], [5.974, 1.423, 22.63], [5.959, 6.744, 20.517], [2.468, 6.677, 22.632], [8.049, 7.645, 15.568], [4.222, 5.261, 23.111], [9.513, 3.39, 18.905], [4.224, 6.627, 24.586], [0.543, 8.407, 17.248], [9.471, 9.397, 22.824], [4.223, 3.82, 24.638], [5.715, 0.148, 18.972], [5.973, 9.395, 22.823], [5.902, 1.47, 20.501], [7.7, 7.874, 20.867], [6.25, 8.021, 18.832], [0.721, 1.38, 24.591], [7.568, 5.322, 20.921], [9.68, 7.264, 20.612], [2.472, 2.674, 24.216], [7.683, 5.263, 17.166], [7.72, 9.071, 24.64], [0.719, 9.072, 24.641], [0.574, 5.026, 17.045], [4.603, 3.673, 17.144], [2.524, 6.728, 20.569], [2.47, 7.925, 24.217], [4.222, 9.07, 24.64], [0.722, 3.823, 24.643], [4.118, 7.936, 20.188], [7.722, 1.38, 24.589], [4.201, 0.273, 21.029], [4.221, 1.378, 24.585], [2.472, 4.147, 22.827], [9.471, 1.426, 22.633], [5.972, 7.923, 24.213], [9.471, 7.924, 24.213], [9.732, 6.705, 16.83], [7.094, 2.625, 19.201], [6.306, 3.916, 15.762], [9.566, 5.911, 13.395], [3.929, 9.921, 12.972], [0.721, 5.533, 20.902], [7.53, 0.269, 20.964], [5.867, 0.285, 15.248], [4.541, 8.537, 16.881], [2.042, 2.231, 16.05], [7.369, 6.986, 13.402], [2.948, 7.244, 14.704], [6.315, 7.079, 16.735], [1.088, 8.06, 20.219], [9.661, 10.197, 14.911], [9.792, 3.447, 12.188]]}, "structure_after_r2SCAN": {"cell_angstrom": [10.5, 10.5, 30.0], "elements": "Si Si Si Si O Si O O O O O O O O Si O Si O O O O Si Si O Si O Si Si O Si O Si O O Si O O Si Si O Si O O O Si O Si O O O O O O O O Si O O O Si O O O O O O Si O O O Si O O O O Hf Hf Hf O O Hf O Hf O Hf O O Hf O O Hf Hf O O Hf Hf O O Hf Hf O O O O Hf O O Hf O Hf O O Hf O O O O O O O Hf O O O O Hf Hf O O O O O Hf Hf O O O O O O O O Hf Hf Gd O Gd O O O O Cs O Cs Gd Cs Gd O Cs O", "tags": "1011010101001010100110011001000000101001000111001101111100101101010111101222222221111221111221211111112211122121212122121112112122111222121222221111111111111111", "positions_angstrom": [[5.174, 9.473, 11.869], [0.029, 0.477, 6.348], [2.352, 10.159, 12.533], [1.663, 1.518, 10.186], [0.359, 4.674, 5.709], [9.325, 2.336, 11.052], [9.82, 3.483, 7.731], [8.632, 1.155, 11.884], [0.684, 6.24, 7.918], [6.475, 10.464, 11.893], [0.181, 1.954, 5.696], [3.672, 9.9, 8.0], [0.204, 7.158, 10.352], [10.15, 7.222, 5.72], [4.563, 4.089, 9.6], [7.643, 7.976, 5.798], [10.38, 5.998, 9.267], [6.54, 6.491, 7.596], [8.519, 3.264, 5.428], [4.559, 9.921, 10.436], [1.591, 8.709, 12.062], [5.299, 6.483, 8.608], [2.772, 0.63, 7.399], [2.168, 2.827, 10.995], [8.027, 10.14, 11.464], [7.267, 3.893, 7.65], [9.726, 9.904, 8.869], [5.982, 3.616, 12.122], [4.418, 3.445, 8.099], [9.18, 8.419, 6.224], [9.658, 9.838, 5.548], [4.358, 3.107, 6.529], [4.987, 6.878, 5.517], [2.139, 1.494, 8.627], [1.877, 4.377, 10.84], [1.559, 10.446, 6.556], [5.596, 7.984, 12.211], [0.732, 6.16, 6.288], [6.57, 6.749, 6.007], [5.196, 7.968, 9.138], [3.713, 6.039, 6.18], [9.44, 8.628, 7.843], [3.912, 6.239, 7.784], [5.151, 3.146, 10.799], [3.967, 8.989, 9.3], [7.024, 4.772, 12.092], [8.556, 4.02, 8.605], [9.779, 0.637, 7.792], [1.636, 0.385, 13.696], [0.541, 4.675, 9.981], [2.232, 6.563, 5.787], [0.058, 1.695, 10.247], [5.62, 5.307, 9.624], [8.492, 8.825, 12.216], [8.41, 3.129, 9.963], [10.385, 4.793, 12.764], [7.074, 5.351, 5.357], [8.817, 5.601, 8.928], [3.223, 4.891, 10.146], [9.993, 3.36, 6.12], [5.804, 5.864, 14.526], [2.304, 0.367, 11.055], [3.708, 4.437, 5.832], [0.575, 9.614, 9.664], [3.584, 1.677, 6.44], [5.632, 2.855, 13.435], [7.146, 3.866, 6.026], [1.438, 4.986, 12.34], [2.656, 8.118, 9.724], [8.454, 10.093, 9.86], [1.266, 8.402, 10.504], [5.812, 2.971, 5.795], [2.054, 3.188, 18.703], [0.706, 6.742, 23.949], [7.71, 6.742, 23.942], [4.209, 0.123, 22.471], [5.958, 2.788, 23.572], [7.709, 0.125, 22.473], [5.958, 4.258, 22.179], [9.461, 6.787, 21.986], [9.458, 2.787, 23.578], [10.562, 1.0, 17.275], [4.327, 9.432, 18.258], [4.35, 2.833, 19.735], [0.682, 9.803, 18.12], [5.96, 6.786, 21.986], [9.459, 4.258, 22.187], [4.056, 4.341, 18.494], [2.591, 5.755, 18.264], [4.218, 5.568, 20.374], [7.554, 9.598, 18.88], [7.709, 5.373, 22.468], [7.705, 3.935, 23.999], [9.456, 6.194, 18.41], [0.709, 5.375, 22.474], [8.759, 1.855, 17.375], [2.653, 10.579, 18.194], [5.799, 5.571, 18.346], [0.705, 4.676, 18.335], [2.513, 1.452, 19.822], [8.105, 2.523, 15.714], [8.027, 10.547, 17.22], [2.455, 1.538, 21.989], [2.458, 9.511, 22.188], [7.852, 4.672, 18.519], [9.471, 9.12, 18.943], [0.923, 0.407, 20.198], [0.707, 0.125, 22.474], [5.96, 1.535, 21.988], [5.958, 6.889, 19.922], [2.455, 6.789, 21.99], [7.801, 7.735, 15.148], [4.209, 5.374, 22.47], [9.548, 3.526, 18.401], [4.21, 6.74, 23.944], [0.456, 8.479, 16.662], [9.458, 9.51, 22.182], [4.209, 3.933, 23.997], [5.735, 0.313, 18.328], [5.959, 9.507, 22.182], [5.902, 1.596, 19.871], [7.72, 7.97, 20.235], [6.202, 8.215, 18.314], [0.708, 1.493, 23.949], [7.534, 5.435, 20.322], [9.694, 7.396, 19.993], [2.458, 2.787, 23.574], [7.707, 5.326, 16.617], [7.707, 9.184, 23.999], [0.705, 9.185, 24.0], [0.577, 5.076, 16.436], [4.599, 3.705, 16.728], [2.521, 6.849, 19.959], [2.457, 8.038, 23.576], [4.209, 9.182, 23.998], [0.709, 3.935, 24.002], [4.121, 8.05, 19.705], [7.709, 1.492, 23.948], [4.199, 0.348, 20.363], [4.208, 1.491, 23.943], [2.459, 4.26, 22.185], [9.458, 1.538, 21.992], [5.959, 8.036, 23.572], [9.458, 8.036, 23.572], [9.631, 6.721, 16.159], [7.097, 2.771, 18.604], [6.328, 3.891, 15.395], [9.627, 5.829, 13.62], [3.94, 9.878, 12.882], [0.729, 5.67, 20.283], [7.517, 0.403, 20.344], [5.917, 0.29, 15.084], [4.358, 8.598, 16.509], [2.122, 2.421, 15.558], [7.282, 6.932, 13.114], [2.618, 7.155, 14.744], [6.087, 7.073, 16.326], [1.122, 8.172, 19.552], [9.606, 10.242, 14.581], [9.805, 3.436, 12.204]]}, "run_times": ["melt and quench of 2 cells with the learned potential PET-MAD, 64 runs (160 atoms): 2,176 to 5,678 s each on 4 vCPUs (AMD EPYC, Intel Xeon).", "r²SCAN relaxation in VASP, 126 runs (160 atoms): 1,190 to 7,216 s each on 16 vCPUs (AMD EPYC, Intel Xeon).", "HSE06 single point in VASP, 4 runs (160 atoms): 1,273 to 1,780 s each on 16 vCPUs (AMD EPYC, Intel Xeon)."]}